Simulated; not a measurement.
{"formula": "CsBe2PuF8", "space_group": "C2", "property": "magnetic ground state among collinear orders", "method": {"name": "r²SCAN+U (U = 1 eV on Pu)", "program": "dft", "known_error": "Our tests don't give its error for the magnetic order of a compound of Np or Pu, and it can choose the wrong order, or give one to a crystal that really has none."}, "notes": ["The moments are spins alone, and a site's is that within a sphere whose radius is about 0.4 of its atom's shortest bond.", "The values with spin–orbit coupling rest on a further run, with no atom moved and the spins started along c. All the others leave it out. A small change in an actinide's spin doesn't show that the coupling matters little.", "The moments on plutonium are the spins alone, without the orbital moment, which opposes the spin and is usually as large or larger. The real moments on plutonium, and their order, may be quite different, or they may vanish. With five 5f electrons plutonium's real moment is about 1 μB at most, and with six it is zero, so a larger spin here doesn't mean a larger real moment.", "With spin–orbit coupling a gap in r²SCAN+U is usually too narrow, so it needn't be nearer the real one than the gap without."], "caution": "Some of these results are doubtful; see the notes after them.", "values": {"magnetic_order": "ferromagnetic", "kind_of_order_is_decided_in_this_method": false, "net_moment_μB_per_formula_unit": 5.0, "magnetisation_T": 0.31, "site_moments_μB": {"Pu": 4.42}, "with_spin_orbit": {"sizes_of_spin_moments_μB": {"Pu": 4.27}, "net_spin_moment_μB_per_formula_unit": 4.86}, "without_it_on_the_same_k_points": {"sizes_of_spin_moments_μB": {"Pu": 4.42}, "net_spin_moment_μB_per_formula_unit": 5.0}, "list_of_orders": [{"order": "spins opposed in half of the Pu–Pu pairs at 4.72 Å and half at 9.80 Å", "energy_meV_per_magnetic_atom": -0.2}, {"order": "spins opposed in none of the Pu–Pu pairs at 4.72 Å and all at 9.80 Å", "energy_meV_per_magnetic_atom": -0.1}, {"order": "parallel spins", "energy_meV_per_magnetic_atom": 0}, {"order": "spins opposed in all of the Pu–Pu pairs at 4.72 Å and all at 9.80 Å", "energy_meV_per_magnetic_atom": 0.2}]}, "structure": {"cell": {"a": 7.927, "b": 5.115, "c": 9.802, "beta": 106.65}, "sites": [["Cs", "2a", 0, 0, 0], ["Be", "4c", 0.1967, 0.9548, 0.7168], ["Pu", "2b", 0, 0.3955, 0.5], ["F", "4c", 0.0204, 0.1135, 0.6891], ["F", "4c", 0.1478, 0.6624, 0.6853], ["F", "4c", 0.1827, 0.5011, 0.1392], ["F", "4c", 0.2365, 0.5642, 0.4137]], "relaxed_in": "r²SCAN+U (U = 1 eV on Pu)", "starting_structure": "a calculated one from the Alexandria database"}, "ground_state": {"method": "r²SCAN+U", "program": "dft", "energy_above_hull_meV_per_atom": 55}, "notes_on_the_results": {"notes": ["By their coarse meshes of k-points, the list's energies can be several meV off.", "The crystal's relaxation moved far from the starting structure.", "The crystal's relaxation began in space group R32 with 12 atoms in the primitive cell, and didn't keep that symmetry.", "The magnetic order is undecided, since the lowest states are too close to rank with confidence. One of them has opposed spins and no net moment, and the values are for another.", "This is the lowest state found from nine collinear starts. The list's distances and energies, per Pu, are from rougher runs with fewer k-points, on the structure relaxed from parallel spins. With the full k-points, and relaxed only where that promised a gain, the best other state lies 0.4 meV per Pu higher. The list leaves out further states, from +0.8 up.", "The electrons with a U may settle in several states, and this is the lowest that a search found in this cell. The orbitals with a U have less symmetry than the starting structure, and the atoms were free to follow. An order of f orbitals can distort a crystal far more here than it really does."]}}